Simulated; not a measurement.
{"material": "amorphous SiO₂/largely crystalline HfO₂ with an oxide layer of 75% Ge and 25% Pa", "family": "dipole layers between amorphous silica and largely crystalline hafnia", "design": {"dopant": "Pa", "codopant": "Ge", "share": 75}, "added_cations_1e14_per_cm2": {"Ge": 5.44, "Pa": 1.81}, "method": "Learned potentials made this structure. NEP89 quenched the two films, and PET-MAD relaxed them, and then, with every mass set to 25 u, melted the middle of the stack at 5000 K, held it at 3200 K for 4.5 ps, cooled it to 1400 K in 9 ps and then to 100 K, and relaxed it. r²SCAN at 500 eV (PAW, Γ point, dipole correction) then relaxed it for up to 12 steps, towards 0.12 eV/Å. Atoms tagged 0 stayed where the potentials put them, and those tagged 2 moved as one body. The undoped stacks' and crystalline oxides' values were calculated beforehand in the DFT code, with the same PAW files. A threshold shift is the vacuum step of a blank, which is the same stack with a layer of HfO₂, less this stack's.", "check_against_measurements": "This method missed its check: for six elements, differences between mean shifts were 0.32 V off, where 0.25 was allowed and predicting no change gives 0.44. That supports a large change's direction, and not its size. The other quantities are unchecked. No measured shift was compared for Ge. No measured shift was compared for Pa.", "limits": "There is no silicon channel, gate metal or fixed charge, and the layer was put at the interface by hand. The potentials have no explicit long-range electrostatics. PET-MAD's energies favour large dipoles more than r²SCAN's do, so it probably exaggerates differences between layers. The slab's free faces can set its gap. The melt's height is fixed by an assumed volume for each oxide, which the added thickness mostly repeats.", "note": "This is one small glass. Its step scatters from glass to glass by 0.6 to 1.2 V, depending on the layer, so only the mean of many is a prediction. A state's shares are as the DFT code divides it among the atoms, and another division would give other shares.", "zero_of_the_shifts": "The blank only adds HfO₂ to HfO₂, which should shift nothing, yet its vacuum step lies 0.26 ± 0.05 V from that of the stack with no layer, for an unknown cause. So the zero of these shifts is unsure by about that much, and those from the blank were mostly more negative than the measured ones. This layer's mean shift is negative from the blank and positive from the stack with no layer, so the calculation doesn't show which way it moves a threshold.", "threshold_shift_of_all_cells_V": {"mean": -0.126, "standard_error": 0.066, "cells": 125, "mean_from_the_stack_with_no_layer": 0.135}, "r2SCAN": {"vacuum_step_hafnia_less_silica_eV": -0.201, "slab_gap_eV": 3.314, "highest_filled_state_shares": {"Si": 0.0, "O": 0.94, "Hf": 0.03, "Ge": 0.01, "Pa": 0.02}, "lowest_empty_state_shares": {"Si": 0.34, "O": 0.45, "Hf": 0.01, "Ge": 0.01, "Pa": 0.19}, "threshold_shift_V": -1.82, "largest_force_left_eV_per_angstrom": 1.247, "dopants": {"Ge": {"effective_coordination_number": 3.97, "oxygen_bond_angstrom": 1.746, "share_of_its_oxygens_on_Si": 0.64, "share_of_its_oxygens_on_Hf": 0.23}, "Pa": {"effective_coordination_number": 6.41, "oxygen_bond_angstrom": 2.21, "share_of_its_oxygens_on_Si": 0.09, "share_of_its_oxygens_on_Hf": 0.82}}, "Si_O_Si_bridges": 38, "oxygens_on_one_Si": 19, "O_O_bonds": 0}, "structure_from_the_learned_potentials": {"cell_angstrom": [10.5, 10.5, 29.0], "elements": "Si O O Si O O Si O O O O O O O O O O O Si Si O Si O O O O Si Si O O Si O O Si Si O Si O Si Si O O O O Si Si O O O O O O O Si Si O O O Si Si Si O O Si O O O Si O O O Si O Hf Hf O Hf O O O Hf O O Hf O O O O O O Hf Hf Hf O O O O Hf O Hf Hf O O Hf Hf O O Hf O Hf Hf O Hf O Hf O Hf O O O O O Hf O O Hf O O O Hf O O O O O O O O O O O Hf O Hf Ge O O O O O O O Ge O O Pa O O Pa O O O O Ge Ge Ge O O Ge", "tags": "1101100101110010011011110110010001000101000001111001001000110110100010101112221221122122211212112222111212211222211211112211221211212112212211121111111111111111111111111", "positions_angstrom": [[5.074, 9.502, 10.916], [3.135, 6.701, 9.627], [6.627, 9.704, 5.254], [1.023, 1.041, 11.107], [7.135, 6.676, 11.873], [6.718, 4.893, 7.448], [4.509, 2.993, 8.161], [5.886, 2.939, 9.029], [7.6, 8.615, 7.546], [0.402, 0.719, 12.548], [5.692, 6.344, 9.771], [6.503, 9.301, 10.118], [5.556, 5.339, 5.111], [1.045, 4.351, 5.772], [4.02, 9.798, 9.719], [8.348, 3.036, 8.111], [1.243, 9.675, 5.385], [7.686, 4.682, 9.993], [0.382, 6.382, 11.043], [0.204, 8.68, 6.161], [5.844, 4.94, 13.706], [6.993, 0.519, 15.737], [0.919, 10.352, 10.02], [0.392, 7.735, 10.166], [4.457, 6.346, 7.23], [7.153, 9.92, 14.55], [4.397, 4.465, 13.177], [7.862, 9.688, 6.331], [9.864, 2.401, 6.074], [0.344, 5.057, 9.968], [4.021, 10.445, 8.271], [7.293, 3.114, 5.663], [2.915, 6.08, 5.138], [0.427, 3.565, 9.538], [3.371, 5.82, 8.293], [4.822, 3.277, 6.582], [7.117, 3.914, 8.692], [7.224, 2.039, 15.171], [1.555, 5.878, 6.027], [7.187, 6.196, 10.334], [3.652, 4.265, 8.711], [3.831, 10.454, 5.15], [1.917, 5.953, 7.608], [3.85, 1.557, 8.36], [6.113, 4.17, 6.109], [1.05, 0.736, 14.075], [4.581, 8.133, 11.665], [9.576, 6.187, 11.976], [4.964, 0.236, 11.979], [1.891, 1.73, 6.003], [5.171, 9.845, 7.289], [2.553, 1.559, 11.226], [8.015, 0.734, 6.819], [0.844, 2.901, 6.508], [8.445, 7.092, 12.749], [9.223, 9.119, 5.653], [2.683, 10.059, 7.435], [0.941, 3.118, 8.121], [0.07, 9.122, 9.367], [7.723, 8.743, 9.175], [2.395, 0.167, 5.948], [4.252, 5.058, 11.659], [9.062, 8.557, 12.921], [8.362, 2.306, 6.64], [9.031, 9.615, 9.556], [4.749, 7.971, 5.232], [0.517, 7.113, 5.77], [4.431, 6.442, 5.616], [8.138, 7.216, 9.546], [0.293, 8.938, 7.768], [0.188, 2.391, 10.539], [5.069, 9.499, 5.69], [8.371, 0.02, 16.585], [6.349, 2.258, 19.727], [9.254, 0.136, 18.534], [3.753, 9.093, 22.07], [4.87, 7.345, 22.359], [6.235, 0.342, 23.831], [2.352, 3.893, 19.392], [3.752, 5.598, 22.07], [4.868, 0.344, 22.356], [2.416, 7.126, 19.984], [0.438, 4.721, 14.145], [7.534, 9.087, 23.459], [3.753, 2.096, 22.068], [10.356, 7.361, 20.178], [9.003, 5.591, 22.07], [6.28, 2.088, 21.872], [8.678, 0.338, 23.881], [7.616, 0.636, 19.528], [1.315, 8.421, 16.182], [2.285, 9.092, 23.463], [1.272, 5.566, 19.827], [3.429, 3.846, 23.882], [7.894, 6.9, 14.296], [4.86, 3.486, 16.121], [8.678, 3.836, 23.88], [4.868, 3.846, 22.356], [8.683, 7.34, 23.887], [7.53, 2.087, 23.457], [8.9, 9.063, 14.878], [3.013, 9.433, 16.388], [10.378, 3.848, 20.227], [2.282, 2.094, 23.458], [6.26, 5.436, 19.743], [0.986, 3.844, 23.832], [9.005, 9.087, 22.07], [1.545, 9.018, 19.863], [3.348, 8.974, 18.877], [10.122, 7.339, 22.362], [10.118, 3.839, 22.357], [1.034, 9.082, 21.879], [7.533, 5.588, 23.459], [8.288, 8.79, 19.018], [6.466, 9.26, 19.772], [3.434, 7.346, 23.889], [1.231, 2.094, 19.622], [5.578, 7.362, 20.123], [3.246, 5.169, 14.058], [10.057, 2.014, 18.448], [6.281, 9.086, 21.875], [6.241, 7.34, 23.833], [3.497, 3.709, 17.591], [5.365, 7.025, 15.738], [6.236, 3.842, 23.831], [2.282, 5.594, 23.462], [10.394, 0.19, 20.241], [1.03, 2.088, 21.874], [5.12, 3.864, 20.336], [9.099, 3.95, 18.483], [6.281, 5.589, 21.874], [7.285, 4.861, 16.01], [1.031, 5.588, 21.877], [7.905, 5.945, 18.576], [4.309, 2.839, 13.052], [3.429, 0.345, 23.881], [9.002, 2.087, 22.067], [5.681, 9.003, 17.961], [0.991, 7.339, 23.838], [0.987, 0.344, 23.832], [5.197, 0.324, 20.183], [9.395, 7.27, 18.322], [2.372, 0.449, 19.825], [10.119, 0.338, 22.357], [0.561, 3.678, 15.591], [2.271, 6.951, 17.123], [9.634, 3.746, 16.517], [10.496, 5.553, 18.265], [1.441, 7.414, 14.48], [4.767, 5.389, 18.241], [0.325, 9.984, 14.878], [7.267, 2.901, 17.834], [4.342, 6.59, 10.877], [5.561, 0.563, 16.467], [0.737, 2.083, 14.847], [4.233, 7.466, 17.567], [2.349, 1.889, 17.722], [0.43, 9.123, 18.105], [3.899, 0.366, 17.898], [7.652, 3.839, 20.032], [1.667, 6.186, 11.987], [2.68, 0.564, 13.829], [9.637, 7.862, 16.321], [6.486, 5.974, 14.972], [1.677, 5.877, 13.764], [6.578, 3.266, 16.246], [2.026, 4.18, 16.382], [4.759, 2.246, 18.467], [3.678, 1.294, 12.579]]}, "structure_after_r2SCAN": {"cell_angstrom": [10.5, 10.5, 29.0], "elements": "Si O O Si O O Si O O O O O O O O O O O Si Si O Si O O O O Si Si O O Si O O Si Si O Si O Si Si O O O O Si Si O O O O O O O Si Si O O O Si Si Si O O Si O O O Si O O O Si O Hf Hf O Hf O O O Hf O O Hf O O O O O O Hf Hf Hf O O O O Hf O Hf Hf O O Hf Hf O O Hf O Hf Hf O Hf O Hf O Hf O O O O O Hf O O Hf O O O Hf O O O O O O O O O O O Hf O Hf Ge O O O O O O O Ge O O Pa O O Pa O O O O Ge Ge Ge O O Ge", "tags": "1101100101110010011011110110010001000101000001111001001000110110100010101112221221122122211212112222111212211222211211112211221211212112212211121111111111111111111111111", "positions_angstrom": [[5.197, 9.465, 10.862], [3.228, 6.683, 9.642], [6.627, 9.704, 5.254], [1.231, 0.895, 11.123], [7.375, 6.674, 11.875], [6.718, 4.893, 7.448], [4.509, 2.993, 8.161], [5.884, 2.941, 9.02], [7.6, 8.615, 7.546], [0.694, 0.496, 12.571], [5.816, 6.389, 9.787], [6.604, 9.232, 10.071], [5.556, 5.339, 5.111], [1.045, 4.351, 5.772], [4.102, 9.763, 9.695], [8.348, 3.036, 8.111], [1.243, 9.675, 5.385], [7.72, 4.646, 9.991], [0.598, 6.274, 11.076], [0.204, 8.68, 6.161], [6.146, 4.788, 13.675], [7.662, -0.008, 15.731], [1.069, 10.224, 10.019], [0.494, 7.61, 10.148], [4.457, 6.346, 7.23], [7.864, 9.394, 14.568], [4.674, 4.408, 13.15], [7.862, 9.688, 6.331], [9.864, 2.401, 6.074], [0.722, 4.949, 10.023], [4.021, 10.445, 8.271], [7.293, 3.114, 5.663], [2.915, 6.08, 5.138], [0.629, 3.457, 9.621], [3.371, 5.82, 8.293], [4.822, 3.277, 6.582], [7.117, 3.914, 8.692], [7.854, 1.511, 15.161], [1.555, 5.878, 6.027], [7.312, 6.182, 10.341], [3.652, 4.265, 8.711], [3.831, 10.454, 5.15], [1.917, 5.953, 7.608], [3.85, 1.557, 8.36], [6.113, 4.17, 6.109], [1.463, 0.53, 14.052], [4.678, 8.129, 11.646], [9.746, 5.832, 11.856], [5.23, 0.252, 11.842], [1.891, 1.73, 6.003], [5.171, 9.845, 7.289], [2.746, 1.478, 11.155], [8.015, 0.734, 6.819], [0.844, 2.901, 6.508], [8.756, 6.795, 12.747], [9.223, 9.119, 5.653], [2.683, 10.059, 7.435], [0.941, 3.118, 8.121], [0.166, 9.022, 9.398], [7.827, 8.68, 9.163], [2.395, 0.167, 5.948], [4.483, 5.038, 11.646], [9.61, 8.138, 12.91], [8.362, 2.306, 6.64], [9.132, 9.531, 9.592], [4.749, 7.971, 5.232], [0.517, 7.113, 5.77], [4.431, 6.442, 5.616], [8.252, 7.145, 9.466], [0.293, 8.938, 7.768], [0.373, 2.241, 10.561], [5.069, 9.499, 5.69], [9.019, -0.458, 16.629], [6.996, 1.692, 19.704], [9.872, -0.358, 18.487], [4.554, 8.548, 22.079], [5.671, 6.8, 22.368], [7.036, -0.203, 23.84], [3.079, 3.399, 19.406], [4.552, 5.053, 22.08], [5.669, -0.201, 22.365], [3.336, 6.479, 19.652], [0.869, 4.683, 14.352], [8.335, 8.542, 23.469], [4.554, 1.551, 22.078], [11.183, 6.88, 20.143], [9.804, 5.046, 22.08], [7.08, 1.543, 21.882], [9.479, -0.207, 23.89], [8.269, 0.07, 19.542], [2.146, 8.26, 16.324], [3.086, 8.547, 23.472], [1.974, 5.028, 19.828], [4.23, 3.301, 23.892], [8.335, 6.484, 14.285], [5.489, 2.951, 16.068], [9.479, 3.291, 23.889], [5.669, 3.302, 22.366], [9.484, 6.795, 23.896], [8.331, 1.542, 23.466], [9.656, 8.596, 14.885], [3.414, 9.728, 16.03], [11.149, 3.323, 20.226], [3.083, 1.549, 23.468], [7.035, 4.829, 19.768], [1.787, 3.299, 23.842], [9.806, 8.542, 22.079], [2.088, 8.622, 19.799], [3.312, 8.463, 18.106], [10.923, 6.794, 22.371], [10.919, 3.294, 22.366], [1.834, 8.538, 21.888], [8.334, 5.043, 23.469], [8.889, 8.216, 18.982], [7.133, 8.745, 19.796], [4.235, 6.801, 23.898], [1.958, 1.584, 19.61], [6.288, 6.772, 20.097], [3.572, 5.141, 14.06], [10.735, 1.487, 18.492], [7.082, 8.541, 21.884], [7.042, 6.795, 23.842], [4.153, 3.148, 17.558], [6.073, 6.564, 16.09], [7.037, 3.297, 23.84], [3.083, 5.05, 23.472], [11.122, -0.381, 20.224], [1.83, 1.543, 21.884], [5.86, 3.305, 20.351], [9.796, 3.438, 18.504], [7.082, 5.044, 21.884], [7.886, 4.322, 15.803], [1.832, 5.043, 21.886], [8.637, 5.362, 18.568], [4.527, 2.797, 12.957], [4.23, -0.2, 23.89], [9.803, 1.542, 22.076], [5.936, 8.558, 18.229], [1.792, 6.794, 23.847], [1.788, -0.201, 23.841], [5.889, -0.175, 20.235], [10.08, 6.765, 18.25], [3.108, -0.115, 19.806], [10.92, -0.207, 22.366], [1.144, 3.454, 15.604], [3.185, 6.549, 16.608], [10.233, 3.294, 16.553], [11.218, 5.064, 18.27], [1.806, 7.472, 14.467], [5.486, 4.743, 18.273], [0.816, 9.819, 14.937], [7.892, 2.462, 17.832], [4.453, 6.576, 10.881], [6.274, -0.038, 16.525], [1.274, 1.978, 14.665], [4.782, 6.734, 17.911], [2.973, 1.421, 17.773], [0.88, 8.677, 18.082], [4.506, -0.162, 17.811], [8.383, 3.248, 20.06], [1.86, 6.213, 12.071], [3.054, 0.349, 13.658], [10.288, 7.354, 16.323], [6.973, 5.558, 15.028], [2.013, 5.897, 13.854], [7.214, 2.758, 16.21], [2.65, 3.735, 16.422], [5.412, 1.696, 18.424], [3.929, 1.253, 12.472]]}, "run_times": ["melt and quench of 2 cells with the learned potential PET-MAD, 64 runs (169 atoms): 3,075 to 6,263 s each on 4 vCPUs (AMD EPYC, Intel Xeon).", "r²SCAN relaxation, 128 runs (169 atoms): 196 to 2,552 s each on 16 vCPUs (AMD EPYC, Intel Xeon).", "HSE06 single point, 4 runs (169 atoms): 433 to 587 s each on 16 vCPUs (AMD EPYC)."]}